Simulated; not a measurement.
{"formula": "La6PSe2S3", "space_group": "C2/m", "property": "electric field gradients and quadrupole couplings", "method": {"name": "r²SCAN+rVV10", "program": "dft", "known_error": "In our tests on 74 crystals, 83 quadrupole couplings of various elements lay typically 10% from the measured ones, and within 25% four times in five, though small ones can be far off."}, "caution": "Some of these results are doubtful; see the notes after them.", "structure": {"cell": {"a": 18.384, "b": 4.219, "c": 8.442, "beta": 103.16}, "sites": [["La", "4i", 0.1623, 0, 0.5922], ["La", "4i", 0.1649, 0, 0.0733], ["La", "4i", 0.4972, 0, 0.2454], ["P", "2a", 0, 0, 0], ["Se", "4i", 0.3323, 0, 0.6645], ["S", "2c", 0, 0, 0.5], ["S", "4i", 0.3323, 0, 0.1662]], "relaxed_in": "r²SCAN+rVV10", "starting_structure": "a calculated one from the Alexandria database"}, "values": {"sites": null}, "ground_state": {"method": "r²SCAN+rVV10", "program": "dft", "energy_above_hull_meV_per_atom": 10, "magnetic_order": "none"}, "notes_on_the_results": {"notes": ["The gradients are for atoms at rest. Vzz is the tensor's principal value of largest size, in 10²¹ V/m², and η its asymmetry. C_Q is the size of eQVzz/h, for ¹³⁹La, which has spin 7/2 and Q = +206 mb (Stone, IAEA, INDC(NDS)-0833, 2021). A site's number counts its element's sites in the structure's order. None is given as a value, since a gradient at La didn't settle.", "The gradient at La1 didn't settle, since its Vzz of about +0.24 changes by 0.08 on a coarser mesh of k-points.", "At La2, Vzz = −3.36 along its bonds to P and S and η = 0.04, so ¹³⁹La has C_Q = 16.7 MHz and its highest NQR line at 3.58 MHz.", "At La3, Vzz = +3.70 along its bonds to S and Se and η = 0.20, so ¹³⁹La has C_Q = 18.4 MHz and its highest NQR line at 3.93 MHz.", "Vzz at other sites: P −0.29 (with η = 0.87, so of unsure sign), Se −0.54 (with η = 0.94, so of unsure sign), S1 +0.63 (with η = 0.85, so of unsure sign), S2 +0.40.", "At another element's site that isn't called unsure, a coarser mesh of k-points may change the gradient by up to a quarter, or by 0.04 × 10²¹ V/m² where it is small."]}, "run_times": {"this_property": ["r²SCAN+rVV10 single point with electric field gradients, 2 runs (12 atoms): 17 s (288 k-points) and 30 s (648 k-points) on 16 vCPUs (AMD EPYC)."]}}